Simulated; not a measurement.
{"material": "AlN with Zn on 16.7% of the cation sites and Si on 16.7% of the cation sites, as a (0001) film at -1% biaxial strain", "series": ["AlN with 8 X on cation sites and 8 Si on cation sites, in a cell of 48 formula units, as a film at -1% strain: the element X changes", "AlN with 8 Zn on cation sites and 8 X on cation sites, in a cell of 48 formula units, as a film at -1% strain: the element X changes", "AlN with n Zn on cation sites and n Si on cation sites, in a cell of 48 formula units, as a film at -1% strain: the number n changes", "AlN with 8 Zn on cation sites and 8 Si on cation sites, in a cell of 48 formula units, as a film: the strain changes"], "method": "Plane-wave PAW DFT in our DFT code, with static nuclei, in a neutral periodic cell of 48 formula units, Al32Zn8Si8N48. Structures were searched with the learned potential PET-MAD, which also proposed the steps, and relaxed on r²SCAN+rVV10's forces at the k-point (¼, ¼, ¼). Values in r²SCAN, PBEsol and LDA are each relaxed again in that functional, on its own lattice, and HSE06's are single points on the r²SCAN+rVV10 structures. Energies, gaps and charges are taken on four k-points that include Γ, after a search for lower electronic states, which also tries spin in the main method, and in the others if the gap is narrow. A gap is between the last filled and the first empty level there, a defect's included. The smooth cutoff is centred at 570 eV, or 510 eV in HSE06. The film is a bulk cell with no surfaces, whose plane is held at this strain from the same composition's stress-free wurtzite phase (positive is tensile). Its height is free. The cations are in one fixed quasi-random arrangement. Coordinations are Hoppe's effective ones, with their weighted bond lengths. The layered structure is the wurtzite's own cell, relaxed with each column's mean buckling held at zero, so it needn't be a minimum. Two cells' levels are lined up by the mean electrostatic potential at their N atoms. There is no vibrational, surface or interface energy.", "known_errors": ["The checks against measurements give mean differences, for r²SCAN+rVV10 unless another method is named. Our marks were set beforehand. A value's is in brackets, and changes between compositions or stresses have to be within 50% of their size, with 80% going the right way.", "The lattice constant a, against AlScN and GaScN films: 0.8% off on 13 values (mark 1%); the changes are 31% off; 9 of 9 go the right way. This met our marks.", "The ratio c/a, against AlScN, AlBN, GaScN and ZnMgO films: 0.9% off on 20 values (mark 1.5%); the changes are 33% off; 12 of 12 go the right way. This met our marks.", "The HSE06 gap, against AlScN, AlBN, AlYN and ZnMgO films: 12% off on 13 values (mark 10%); the changes are 39% off; 7 of 8 go the right way. This missed our marks.", "The dopant's share past which rock salt is lower than wurtzite, against where it first appears in films: 33% off on 4 values (mark 25%). This missed our marks. It's 49% against 35 to 40% in AlScN, 37% against 58% in ZnMgO, and 19% against 30% in AlCrN.", "Other dopants weren't checked, nor the effects of vacancies or strain.", "VASP's r²SCAN+rVV10 differs by 1% on 7 energies (of 339 meV per formula unit on average).", "In undoped crystals, on 33 energies (of 350 meV per formula unit on average), the differences from the RPA are 3% for r²SCAN+rVV10, 5% for r²SCAN, 9% for PBEsol, 6% for LDA and 4% for HSE06.", "A doped cell's stress-free phases are searched twice, the second time harder. So a lower form may remain.", "Another quasi-random arrangement of the dopants changed 36 energies between phases by 5% on average, and 27 meV per formula unit at most."], "energy_over_the_wurtzite_phase_meV_per_formula_unit": {"layered hexagonal (held flat)": {"r²SCAN+rVV10": 572.9, "r²SCAN": 570.1, "PBEsol": 535.9, "LDA": 553.7, "HSE06": 573.1, "methods_agree_on_the_sign": "yes"}}, "lowest_of_these": {"r²SCAN+rVV10": "wurtzite", "r²SCAN": "wurtzite", "PBEsol": "wurtzite", "LDA": "wurtzite", "HSE06": "wurtzite"}, "changes": {"from": "AlN with Zn on 16.7% of the cation sites and Si on 16.7% of the cation sites, as a (0001) film at 0% biaxial strain", "the layered hexagonal (held flat) phase's energy over the wurtzite phase's, in meV per formula unit": {"r²SCAN+rVV10": 63.4, "r²SCAN": 59.0, "PBEsol": 65.8, "LDA": 69.7, "HSE06": 62.8, "methods_agree_on_the_sign": "yes"}, "the wurtzite phase's gap, in eV": {"r²SCAN+rVV10": 0.03, "r²SCAN": 0.03, "PBEsol": 0.02, "LDA": 0.02, "HSE06": 0.03, "methods_agree_on_the_sign": "too close to tell"}, "the wurtzite phase's last filled and first empty levels, in eV": {"HSE06": [0.04, 0.08]}}, "phases": {"wurtzite": {"search": "PET-MAD relaxed 17 starts, of which 17 kept this phase, and r²SCAN+rVV10 refined 1.", "r²SCAN+rVV10": {"a_A": 3.067, "c_A": 5.025, "c_over_a": 1.638, "mean_u": 0.3766, "least_and_most_buckling_of_a_column_A": [0.52, 0.72], "volume_per_cation_site_A3": 20.47, "by_element": {"Al": {"coordination": 3.9, "bond_A": 1.872, "bader_charge_e": 2.5}, "Zn": {"coordination": 3.9, "bond_A": 1.996, "bader_charge_e": 1.11}, "Si": {"coordination": 3.9, "bond_A": 1.761, "bader_charge_e": 3.15}, "N": {"coordination": 3.7, "bond_A": 1.858, "bader_charge_e": -2.38}}, "mean_stress_in_the_plane_GPa": -4.9}, "r²SCAN": {"a_A": 3.072, "c_A": 5.032}, "PBEsol": {"a_A": 3.074, "c_A": 5.036}, "LDA": {"a_A": 3.048, "c_A": 4.996}, "gap_eV": {"r²SCAN+rVV10": 3.12, "r²SCAN": 3.13, "PBEsol": 2.53, "LDA": 2.78, "HSE06": 4.0}}, "layered hexagonal (held flat)": {"r²SCAN+rVV10": {"a_A": 3.067, "c_A": 4.765, "c_over_a": 1.554, "mean_u": 0.5, "least_and_most_buckling_of_a_column_A": [0.0, 0.0], "volume_per_cation_site_A3": 19.41, "by_element": {"Al": {"coordination": 3.4, "bond_A": 1.803, "bader_charge_e": 2.52}, "Zn": {"coordination": 3.2, "bond_A": 1.896, "bader_charge_e": 1.12}, "Si": {"coordination": 3.3, "bond_A": 1.693, "bader_charge_e": 3.15}, "N": {"coordination": 3.3, "bond_A": 1.79, "bader_charge_e": -2.39}}, "mean_stress_in_the_plane_GPa": -30.2}, "r²SCAN": {"a_A": 3.072, "c_A": 4.818}, "PBEsol": {"a_A": 3.074, "c_A": 4.709}, "LDA": {"a_A": 3.048, "c_A": 4.656}, "gap_eV": {"r²SCAN+rVV10": 2.96, "r²SCAN": 2.88, "PBEsol": 2.41, "LDA": 2.58, "HSE06": 3.78}, "last_filled_and_first_empty_levels'_shifts_from_the_wurtzite_phase_eV": {"HSE06": [0.29, 0.06]}}}, "r²SCAN+rVV10_structure_of_the_wurtzite_phase": {"cell_A": [[9.201, 0.0, 0.0], [0.0, 10.624, 0.0], [0.0, 0.0, 10.05]], "fractional_positions": {"Al": "0.9986 0.9954 0.9987; 0.1683 0.2478 0.0007; 0.0022 0.1651 0.2498; 0.0020 0.9985 0.5014; 0.1700 0.2485 0.5033; 0.0018 0.1654 0.7489; 0.1669 0.4163 0.7448; 0.9962 0.6661 0.2486; 0.1677 0.9178 0.2491; 0.0029 0.5002 0.5038; 0.9995 0.6671 0.7476; 0.1665 0.9141 0.7482; 0.3312 0.1640 0.2468; 0.4965 0.4179 0.2494; 0.4963 0.2492 0.5017; 0.3312 0.5008 0.0027; 0.5008 0.7490 0.9949; 0.5023 0.9209 0.2531; 0.5015 0.7541 0.5010; 0.5013 0.9159 0.7506; 0.8359 0.2503 0.9972; 0.6654 0.1680 0.2502; 0.6646 0.0028 0.5005; 0.8347 0.2472 0.5010; 0.6626 0.1691 0.7488; 0.8345 0.4165 0.7470; 0.6682 0.4994 0.9987; 0.8297 0.9191 0.2546; 0.6651 0.4996 0.5012; 0.8328 0.7536 0.5016; 0.6674 0.6663 0.7493; 0.8328 0.9193 0.7492", "Zn": "0.1667 0.4122 0.2528; 0.3372 0.9987 0.9976; 0.3351 0.0016 0.5049; 0.3362 0.1651 0.7517; 0.5014 0.4165 0.7506; 0.3365 0.6706 0.7481; 0.6660 0.0021 0.9995; 0.8265 0.7542 0.9984", "Si": "0.0017 0.4994 0.9983; 0.1697 0.7455 0.9976; 0.1597 0.7504 0.4989; 0.4995 0.2537 0.0019; 0.3341 0.6642 0.2482; 0.3291 0.4971 0.5029; 0.8351 0.4176 0.2487; 0.6681 0.6659 0.2555", "N": "0.9982 0.9963 0.1890; 0.1642 0.2422 0.1844; 0.0014 0.1662 0.4370; 0.1725 0.4227 0.4489; 0.0019 0.0004 0.6870; 0.1567 0.2548 0.6871; 0.0015 0.1653 0.9395; 0.1583 0.4213 0.9433; 0.9822 0.5015 0.1773; 0.1746 0.7416 0.1827; 0.0063 0.6666 0.4372; 0.1556 0.8981 0.4332; 0.9989 0.5016 0.6891; 0.1554 0.7509 0.6698; 0.0182 0.6554 0.9438; 0.1549 0.8952 0.9393; 0.3338 0.9954 0.1995; 0.5018 0.2542 0.1823; 0.3329 0.1775 0.4304; 0.4893 0.4271 0.4377; 0.3317 0.9881 0.6983; 0.5085 0.2488 0.6794; 0.3437 0.1827 0.9530; 0.4985 0.4136 0.9587; 0.3399 0.5134 0.1908; 0.5015 0.7375 0.1983; 0.3218 0.6633 0.4313; 0.5101 0.9109 0.4346; 0.3253 0.4994 0.6720; 0.5119 0.7514 0.6806; 0.3251 0.6678 0.9513; 0.5028 0.9054 0.9337; 0.6680 0.0035 0.1997; 0.8330 0.2629 0.1901; 0.6669 0.1729 0.4355; 0.8371 0.4190 0.4248; 0.6681 0.0031 0.6874; 0.8347 0.2510 0.6889; 0.6590 0.1891 0.9400; 0.8450 0.4233 0.9411; 0.6756 0.5040 0.1978; 0.8216 0.7457 0.2052; 0.6665 0.6638 0.4294; 0.8340 0.9180 0.4419; 0.6800 0.5047 0.6820; 0.8349 0.7500 0.6881; 0.6567 0.6569 0.9358; 0.8409 0.9214 0.9304"}}, "run_times": ["one phase's search with PET-MAD, and its r²SCAN+rVV10 relaxations in our DFT code (96 atoms): 139 s on 4 vCPUs (AMD EPYC).", "one phase's search with PET-MAD, and its r²SCAN+rVV10 relaxations in our DFT code (96 atoms): 171 s on 8 vCPUs (AMD EPYC).", "one phase's r²SCAN+rVV10 relaxations in our DFT code as a clamped film, with starts and steps from PET-MAD (96 atoms): 168 s on 8 vCPUs (Intel Xeon).", "one route's r²SCAN+rVV10 relaxations and elastic bands in our DFT code, with starts and steps from PET-MAD (96 atoms): 824 s on 8 vCPUs (AMD EPYC 9755).", "r²SCAN+rVV10 single points in our DFT code, with a search for lower electronic states and Bader charges (96 atoms): 295 s on 8 vCPUs (AMD EPYC 9755).", "the phases, bands and saddle relaxed again in r²SCAN, in our DFT code, with steps from PET-MAD (96 atoms): 528 s on 8 vCPUs (AMD EPYC 9755).", "r²SCAN single points in our DFT code, with a search for lower electronic states (96 atoms): 56 s on 8 vCPUs (AMD EPYC 9755).", "the phases, bands and saddle relaxed again in PBEsol, in our DFT code, with steps from PET-MAD (96 atoms): 412 s on 8 vCPUs (AMD EPYC 9755).", "PBEsol single points in our DFT code, with a search for lower electronic states (96 atoms): 51 s on 8 vCPUs (AMD EPYC 9755).", "the phases, bands and saddle relaxed again in LDA, in our DFT code, with steps from PET-MAD (96 atoms): 427 s on 8 vCPUs (AMD EPYC 9755).", "LDA single points in our DFT code, with a search for lower electronic states (96 atoms): 38 s on 8 vCPUs (AMD EPYC 9755).", "HSE06 single points in our DFT code, with a search for lower electronic states (96 atoms): 24 s on one H100."]}